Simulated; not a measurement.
{"formula": "CaFeRhGe2", "space_group": "I-4m2", "property": "relaxed structure and formation energy", "method": {"name": "r²SCAN", "program": "dft", "known_error": "On magnetic metals in our tests, it missed measured formation enthalpies by 0.08 eV per atom and volumes by 2% on average. Its competing phases and elements may have used any of our builds. Put on one zero, their energies agreed within 0.13 meV per atom in nine of ten, but about one magnetic run in fifty ended in another state."}, "notes": ["A learned potential took the relaxation's first steps, and DFT finished it. No distortion of lower symmetry was looked for, except any that an order of spins or orbitals brings, so the crystal may be unstable against one.", "The hull is built from a list of measured and predicted phases of these elements, in the same method. Most of those were relaxed by a learned potential and then loosely by DFT, which in a few left the potential's cell as it was.", "In our tests the cohesive energies of 22 transition metals missed by 0.4 eV per atom on average, and a compound carries its elements' errors in proportion.", "The states at the Fermi level are averaged over about 0.1 eV.", "Our list of phases has no other structure of this formula, so none was compared.", "r²SCAN puts the magnetic metals Cr, Fe and Co too low in energy beside many of their compounds, so one that has been made can seem unstable, most of all where that element is among its competing phases. In our tests, the formation energies of CoSb, Co₂P, Zr₂Co, HfCo₂, FeGe, FeSi and Cr₃Si lay about 0.1 to 0.2 eV per atom above measured ones, but those of Pt's alloys with Cr or Fe (CrPt₃, FePt, FePt₃ and Fe₃Pt) lay about as far below.", "r²SCAN can give a metal moments that are too large, or that the real one lacks, and can choose the wrong order."], "caution": "Some of these results are doubtful; see the notes after them.", "structure": {"cell": {"a": 4.046, "c": 10.683}, "sites": [["Ca", "2a", 0, 0, 0], ["Fe", "2c", 0, 0.5, 0.25], ["Rh", "2d", 0, 0.5, 0.75], ["Ge", "4e", 0, 0, 0.3786]], "relaxed_in": "r²SCAN", "before_relaxation": {"source": "a calculated one, made by putting other elements into a structure from the Materials Project or the Crystallography Open Database and relaxing it with the learned potential PET-OMat", "space_group": "I-4m2", "cell": {"a": 4.122, "c": 10.29}, "sites": [["Ca", "2a", 0, 0, 0], ["Fe", "2c", 0, 0.5, 0.25], ["Rh", "2d", 0, 0.5, 0.75], ["Ge", "4e", 0, 0, 0.3698]]}}, "values": {"formation_energy_eV_per_atom": -0.557, "energy_above_hull_meV_per_atom": 53, "cohesive_energy_eV_per_atom": 4.55, "band_gap_eV": 0.0, "states_at_fermi_level_per_eV_per_atom": 0.37, "unenhanced_sommerfeld_coefficient_mJ_per_K2_per_mol_of_atoms": 0.86, "density_g_per_cm3": 6.53, "volume_Å3_per_atom": 17.49, "magnetic_order": "antiferromagnetic", "kind_of_order_is_decided_in_this_method": true, "net_moment_μB_per_formula_unit": 0.0, "dimensions_of_bonding": 3, "is_polar": false, "nearest_neighbours_Å": {"Fe–Ge": 2.45, "Rh–Ge": 2.45, "Ca–Ge": 3.14}, "neighbours": {"Ca": "8 Ge at 3.14 Å, 4 Fe at 3.35 Å and 4 Rh at 3.35 Å", "Fe": "4 Ge at 2.45 Å, 4 Rh at 2.86 Å and 4 Ca at 3.35 Å", "Rh": "4 Ge at 2.45 Å, 4 Fe at 2.86 Å and 4 Ca at 3.35 Å", "Ge": "2 Fe at 2.45 Å, 2 Rh at 2.45 Å, 1 Ge at 2.59 Å and 4 Ca at 3.14 Å"}, "lowest_mixture_of_other_formulas": [{"formula": "CaRh2Ge2", "space_group": "I4/mmm", "share_of_atoms": 0.5, "formation_energy_eV_per_atom": -0.867, "structure_is_from": "the Materials Project"}, {"formula": "Fe3Ge", "space_group": "Pm-3m", "share_of_atoms": 0.267, "formation_energy_eV_per_atom": -0.075, "structure_is_from": "the Materials Project"}, {"formula": "CaGe", "space_group": "Cmcm", "share_of_atoms": 0.133, "formation_energy_eV_per_atom": -0.757, "structure_is_from": "the Materials Project"}, {"formula": "CaGe2", "space_group": "R-3m", "share_of_atoms": 0.1, "formation_energy_eV_per_atom": -0.56, "structure_is_from": "the Materials Project"}], "energy_above_that_mixture_meV_per_atom": 53}, "notes_on_the_results": {"notes": ["The formation energy is relative to fcc Ca, ferromagnetic bcc Fe, fcc Rh and diamond Ge.", "In its magnetic order, a distortion strains the crystal by up to 0.8% and shifts atoms by up to 0.01 Å, which is averaged out in the structure that is given."]}, "run_times": {"relaxation_and_ground_state": ["r²SCAN single point, 7 runs: from 8 s (5 atoms, 512 k-points, light settings) to 34 s (10 atoms, 256 k-points, spin-polarised, light settings) on 4 vCPUs (AMD EPYC), summing to 2.1 min.", "r²SCAN single point, 3 runs (10 atoms, spin-polarised): from 14 s (288 k-points, light settings) to 25 s (540 k-points) on 16 vCPUs (AMD EPYC), summing to 55 s.", "r²SCAN relaxation, 2 runs (5 atoms, 512 k-points, 6 steps): 19 s and 29 s (spin-polarised) on 4 vCPUs (AMD EPYC).", "r²SCAN relaxation (10 atoms, 240 k-points, spin-polarised, 6 steps): 26 s on 16 vCPUs (AMD EPYC).", "r²SCAN single point with band energies (10 atoms, 540 k-points, bands at 314 k-points, spin-polarised): 50 s on 16 vCPUs (AMD EPYC).", "Together these used 47 vCPU-minutes."]}}